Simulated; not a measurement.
{"molecule": "Mo(O)H2", "what": "The cross section and rate for the ionisation of dihydridooxomolybdenum by electrons, with its polarisability, in the gas", "formula": "H2MoO", "about": "Each species is calculated as one molecule in vacuum, in its lowest form found. Molecules are chosen to fill series, and some have never been made.", "series": ["The ions of M(O)H2, in the gas", "The ions of Mo(O)X2, in the gas", "The ions of MoOₙH2, in the gas", "The ions of Mo(O)Hₙ, in the gas"], "method": {"structure": "The lowest form found of the neutral, a triplet, from starts that the learned potential OrbMol-v2 proposed. It was relaxed in ωB97X-D3(BJ), in PySCF.", "cross_section": "The binary-encounter-Bethe (BEB) model of Kim and Rudd (Phys. Rev. A 50, 3954), a formula with no fitted constant, on the binding and kinetic energies of Hartree–Fock orbitals from PySCF 2.15.1. Those are in def2-TZVP. The level with the largest share (92%) of the orbital that ωB97X-D3(BJ)'s ion lacks is moved to ωB97M-V's vertical ionisation energy, as is any that lies above that, and the others keep Hartree–Fock's energies, which are often too deep. The rates depend strongly on those levels, so they're rougher than the peak. It's the total over all the ions that a collision gives, but leaves out excitation followed by autoionisation. Orbitals of like energies are listed together. Atoms beyond Ne have that basis uncontracted, and SBKJC core potentials, after Huo and Kim (Chem. Phys. Lett. 319, 576). Ionisation from those cores is left out.", "on_G₀W₀'s_levels": "The same sum, on ωB97X-D3(BJ)'s orbitals in that basis, with their binding energies from PySCF's G₀W₀ (density-fitted, by analytic continuation), and with no level moved. Each estimates a band of the photoelectron spectrum, without spin–orbit coupling, though beyond about 20 eV a real band often breaks up into satellites. Levels that DFT puts deeper than 40 eV only keep DFT's energies, and are marked so. A level's make-up is Löwdin's, in the free atoms' orbitals. Each spin has levels of its own, which only roughly stand for the ion's multiplets.", "dipole_and_polarisability": "ωB97M-V without its VV10 term, in PySCF, with all electrons in x2c-TZVPPall and diffuse functions. The polarisability is the electronic part alone, from the dipole in small static fields."}, "checks_against_measurements": ["On 1 measured peak cross section of a transition metal's compound, BEB on Hartree–Fock's levels is off by 0.30 Å² (2.0%), but that is too few to judge. BEB on G₀W₀'s levels is off by 9.7%.", "The rates, and the cross sections away from the peak, aren't checked.", "On 23 measured first photoelectron bands of transition metals' compounds (mostly closed shells), G₀W₀ is off by a mean of 0.25 eV (2.6%) and at most 0.7 eV, which passes the limit of 5% that was set beforehand. Their deeper levels aren't checked.", "On 16 measured polarisabilities (of hydrides, halides, three metallocenes and OsO4), ωB97M-V is off by a mean of 0.31 Å³ (3.6%), which passes the limit of 6% that was set beforehand, as do its trends. It had no case like this one, so this counts as unchecked."], "vertical_ionisation_energy_eV": {"ωB97M-V": 9.46, "PBE0-D3(BJ)": 9.49, "r²SCAN-D4": 9.39, "B2GP-PLYP-D3(BJ)": 9.45, "CCSD(T)": 9.46}, "Hartree–Fock_orbitals_[binding_eV,kinetic_eV,electrons]": [[10.7, 32.7, 1, "moved to the ionisation energy"], [11.4, 29.0, 1], [11.8, 24.2, 1], [12.6, 55.6, 1], [13.0, 18.1, 1], [13.8, 34.3, 1], [13.8, 49.0, 1], [15.4, 49.2, 1], [15.6, 65.0, 1], [16.2, 58.6, 2], [16.2, 69.0, 1], [33.0, 82.1, 1], [35.0, 85.9, 1], [49.6, 51.2, 2], [52.9, 49.8, 1], [54.9, 49.9, 3], [82.4, 33.1, 1], [85.7, 32.7, 1], [560.9, 794.6, 2]], "BEB_cross_section_Å²": {"10 eV": 0.0396, "12 eV": 0.234, "15 eV": 0.968, "20 eV": 2.54, "30 eV": 4.62, "50 eV": 6.18, "70 eV": 6.57, "100 eV": 6.48, "200 eV": 5.3, "500 eV": 3.21, "1000 eV": 1.97}, "its_peak": {"eV": 78, "Å²": 6.59}, "BEB_rate_coefficient_for_Maxwellian_electrons_m³_per_s": {"kT = 2 eV": {"value": 1.6e-16, "with_the_methods'_highest_and_lowest_ionisation_energies": [1.6e-16, 1.6e-16]}, "kT = 3 eV": {"value": 1.3e-15, "with_the_methods'_highest_and_lowest_ionisation_energies": [1.3e-15, 1.4e-15]}, "kT = 5 eV": {"value": 8.9e-15, "with_the_methods'_highest_and_lowest_ionisation_energies": [8.9e-15, 9e-15]}, "kT = 10 eV": {"value": 4.6e-14, "with_the_methods'_highest_and_lowest_ionisation_energies": [4.6e-14, 4.6e-14]}}, "on_G₀W₀'s_levels": {"G₀W₀_levels_[binding_eV,kinetic_eV,electrons,make-up]": [[9.5, 38.3, 1, "57% Mo 4d, 24% Mo 5s"], [10.1, 53.8, 1, "99% Mo 4d"], [10.9, 29.5, 2, "64% H 1s, 22% O 2p"], [12.2, 20.0, 1, "60% H 1s, 21% Mo 4d"], [12.6, 27.1, 1, "48% H 1s, 39% Mo 4d"], [14.0, 55.6, 3, "69% O 2p, 28% Mo 4d"], [14.1, 68.0, 2, "68% O 2p, 22% Mo 4d"], [14.2, 52.0, 1, "56% O 2p, 38% Mo 4d"], [28.6, 85.6, 2, "81% O 2s"], [45.5, 50.8, 2, "99% Mo 4p", "DFT's"], [47.8, 50.0, 4, "96% Mo 4p", "DFT's"], [74.1, 33.1, 2, "97% Mo 4s", "DFT's"], [524.4, 793.8, 2, "100% O 1s", "DFT's"]], "BEB_cross_section_Å²": {"10 eV": 0.0292, "12 eV": 0.385, "15 eV": 1.41, "20 eV": 3.26, "30 eV": 5.5, "50 eV": 7.16, "70 eV": 7.55, "100 eV": 7.41, "200 eV": 6.0, "500 eV": 3.61, "1000 eV": 2.21}, "its_peak": {"eV": 76, "Å²": 7.57}, "BEB_rate_coefficient_for_Maxwellian_electrons_m³_per_s": {"kT = 2 eV": 2.2e-16, "kT = 3 eV": 1.8e-15, "kT = 5 eV": 1.2e-14, "kT = 10 eV": 5.7e-14}, "agreement": "Its first level, at 9.55 eV, is 1% above ωB97M-V's vertical ionisation energy. Its peak is 15% above that on Hartree–Fock's levels, and its rate at kT = 3 eV is 37% above theirs."}, "in_ωB97M-V": {"dipole_moment_D": 1.16, "mean_polarisability_Å³": 7.28}, "atoms_in_ωB97X-D3(BJ)_Å": "Mo 0.000 0.000 0.000; O -0.297 -0.121 -1.611; H 1.235 1.121 0.509; H -0.940 -1.006 1.070", "run_times": ["ωB97X-D3(BJ) relaxations of a neutral species, with its vibrations, and its single points in four functionals and with spin–orbit coupling, and its ions at that structure, its Hartree–Fock orbitals and its dipole in small fields, in PySCF (4 atoms): 339 s on 4 vCPUs (Intel Xeon).", "ωB97X-D3(BJ) single points of a neutral and its cation, with the neutral's Hartree–Fock orbitals and G0W0 levels, in PySCF (4 atoms): 25 s on 4 vCPUs (Intel Xeon)."]}